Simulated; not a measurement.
{"formula": "HfZrP2", "space_group": "P6_3mc", "property": "plasma frequency and Fermi velocity", "method": {"name": "r²SCAN", "program": "The DFT code and BoltzTraP2 26.3.1", "known_error": "In our tests on 28 metals, its plasma frequencies missed the measured ones by 13% in the median and were mostly too high, most of all in the magnets Fe and FeSn, at 1.7 and 2.6 times the measured."}, "notes": ["BoltzTraP2 interpolated the bands from 720 irreducible k-points. The sums over the Fermi surface are at 300 K, without spin–orbit coupling. The plasma frequency is Drude's, unscreened. All electrons are taken to have one mean free path λ, which isn't calculated. Correlations that make electrons heavier are left out."], "structure": {"cell": {"a": 3.688, "c": 12.46}, "sites": [["Hf", "2b", "1/3", "2/3", 0], ["Zr", "2b", "1/3", "2/3", 0.2677], ["P", "2a", 0, 0, 0.386], ["P", "2b", "1/3", "2/3", 0.6314]], "relaxed_in": "r²SCAN", "starting_structure": "a calculated one from the Open Quantum Materials Database"}, "values": {"plasma_frequency_eV": 3.22, "rms_fermi_velocity_1e5_m_per_s": 4.97, "resistivity_times_mean_free_path_1e-16_ohm_m2": 25.9, "lowest_plasma_frequency_eV": 2.42, "highest_plasma_frequency_eV": 3.56, "resistivity_times_mean_free_path_along_best_axis_1e-16_ohm_m2": 22.1, "resistivity_times_mean_free_path_along_worst_axis_1e-16_ohm_m2": 39.6}, "ground_state": {"method": "r²SCAN", "program": "dft", "energy_above_hull_meV_per_atom": 0, "magnetic_order": "none"}, "notes_on_the_results": {"notes": ["The plasma frequency is 3.56 eV in the ab plane and 2.42 along c, with a root mean square of 3.22. On their own k-mesh, these sums have 0.29 states per eV and atom at the Fermi level.", "The resistivity times λ is 22.1 × 10⁻¹⁶ Ω m² in the ab plane and 39.6 along c, with a harmonic mean of 25.9."]}, "run_times": {"this_property": ["r²SCAN single point with band energies, 2 runs (8 atoms, 484 k-points): 23 s (bands at 63 k-points) and 35 s (bands at 148 k-points) on 4 vCPUs (AMD EPYC).", "r²SCAN single point with band energies, 5 runs (8 atoms, 484 k-points): from 13 s (bands at 325 k-points) to 23 s (bands at 720 k-points) on 16 vCPUs (AMD EPYC), summing to 83 s.", "BoltzTraP2, band interpolation and Boltzmann transport, 4 runs (8 atoms, 7 bands): from 7 s (63 irreducible k-points) to 11 s (720 irreducible k-points) on 4 vCPUs (AMD EPYC), summing to 33 s.", "Together these used 28 vCPU-minutes."]}}